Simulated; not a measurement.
{"formula": "TiRhPt6", "space_group": "P4/mmm", "property": "plasma frequency and Fermi velocity", "method": {"name": "r²SCAN", "program": "The DFT code and BoltzTraP2 26.3.1", "known_error": "In our tests on 28 metals, its plasma frequencies missed the measured ones by 13% in the median and were mostly too high, most of all in the magnets Fe and FeSn, at 1.7 and 2.6 times the measured."}, "notes": ["BoltzTraP2 interpolated the bands from 1440 irreducible k-points. The sums over the Fermi surface are at 300 K, without spin–orbit coupling. The plasma frequency is Drude's, unscreened. All electrons are taken to have one mean free path λ, which isn't calculated. Correlations that make electrons heavier are left out.", "These are the figures of the magnetic order that is given, and can change much with that order.", "The remaining notes are on the crystal's structure and ground state.", "The magnetic orders were compared without spin–orbit coupling, which is strong on Rh, and can change which is lowest.", "r²SCAN can give a metal moments that are too large, or that the real one lacks, and can choose the wrong order."], "caution": "The crystal's structure or ground state is in some doubt; see the notes after the results.", "structure": {"cell": {"a": 5.539, "c": 3.915}, "sites": [["Ti", "1a", 0, 0, 0], ["Rh", "1c", 0.5, 0.5, 0], ["Pt", "2f", 0, 0.5, 0], ["Pt", "4k", 0.2476, 0.2476, 0.5]], "relaxed_in": "r²SCAN", "starting_structure": "a calculated one from the Alexandria database"}, "values": {"plasma_frequency_eV": 3.29, "rms_fermi_velocity_1e5_m_per_s": 2.42, "resistivity_times_mean_free_path_1e-16_ohm_m2": 12.4, "lowest_plasma_frequency_eV": 3.11, "highest_plasma_frequency_eV": 3.6, "resistivity_times_mean_free_path_along_best_axis_1e-16_ohm_m2": 10.3, "resistivity_times_mean_free_path_along_worst_axis_1e-16_ohm_m2": 13.8}, "ground_state": {"method": "r²SCAN", "program": "dft", "energy_above_hull_meV_per_atom": 55, "magnetic_order": "antiferromagnetic", "kind_of_order_is_decided_in_this_method": false}, "notes_on_the_results": {"notes": ["The plasma frequency is 3.11 eV in the ab plane and 3.60 along c, with a root mean square of 3.29. On their own k-mesh, these sums have 1.06 states per eV and atom at the Fermi level.", "The resistivity times λ is 13.8 × 10⁻¹⁶ Ω m² in the ab plane and 10.3 along c, with a harmonic mean of 12.4.", "The remaining notes are on the crystal's structure and ground state.", "The magnetic order is undecided, since the lowest states are too close to rank with confidence.", "Spin–orbit coupling takes the ground state's largest spin moment from 0.83 to 0.52 μB."]}, "run_times": {"this_property": ["r²SCAN single point with band energies, 14 runs (16 atoms, 400 k-points, spin-polarised): from 30 s (bands at 42 k-points) to 78 s (bands at 320 k-points) on 16 vCPUs, summing to 14 min.", "BoltzTraP2, band interpolation and Boltzmann transport, 5 runs (16 atoms): from 9 s (30 bands, 100 irreducible k-points) to 24 s (30 bands, 1,440 irreducible k-points) on 4 vCPUs (Intel Xeon), summing to 76 s.", "Together these used 3.8 vCPU-hours."]}}